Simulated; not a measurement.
{"formula": "C14H12Co3N2O12", "space_group": "P-1", "property": "refractive index and optical absorption", "method": {"name": "r²SCAN+rVV10 by independent particles, moved to HSE06's gap, without excitons, local fields, phonons or spin–orbit coupling", "program": "dft", "known_error": "We have no test on magnets, and in our tests on 54 other crystals with direct gaps over 1.2 eV, it missed the refractive index measured below the gap by 3% on average."}, "notes": ["The onsets share the error of HSE06's gap. In our tests on 44 magnetic insulators of 3d metals, HSE06 missed the measured gap, mostly an edge of absorption, by 0.7 eV on average, and was usually too wide.", "Coordinates of k are in the reciprocal axes of the conventional cell.", "The remaining notes are on the crystal's structure and ground state.", "Without a U, the gap in r²SCAN+rVV10 of a compound with moments on an open d shell can be several times too narrow.", "r²SCAN+rVV10 can choose the wrong magnetic order, or give one to a crystal that really has none."], "caution": "Some of these results are doubtful; see the notes after them.", "structure": {"cell": {"a": 6.525, "b": 6.689, "c": 9.831, "alpha": 76.8, "beta": 72.05, "gamma": 77.14}, "sites": [["N", "2i", 0.2012, 0.6897, 0.643], ["H", "2i", 0.045, 0.3135, 0.4457], ["H", "2i", 0.2456, 0.6763, 0.9573], ["H", "2i", 0.2584, 0.1523, 0.1644], ["H", "2i", 0.3324, 0.3125, 0.0313], ["H", "2i", 0.2983, 0.2017, 0.5399], ["H", "2i", 0.4695, 0.6985, 0.7104], ["Co", "1a", 0, 0, 0], ["Co", "2i", 0.0381, 0.5267, 0.8409], ["C", "2i", 0.1199, 0.7169, 0.5293], ["C", "2i", 0.1382, 0.781, 0.2665], ["C", "2i", 0.2389, 0.7694, 0.3862], ["C", "2i", 0.3903, 0.1839, 0.7904], ["C", "2i", 0.4064, 0.7221, 0.6171], ["C", "2i", 0.4543, 0.7982, 0.3593], ["C", "2i", 0.4648, 0.2219, 0.5221], ["O", "2i", 0.0179, 0.649, 0.2857], ["O", "2i", 0.0893, 0.6873, 0.9762], ["O", "2i", 0.1782, 0.9232, 0.1569], ["O", "2i", 0.2791, 0.2989, 0.138], ["O", "2i", 0.2952, 0.0299, 0.8393], ["O", "2i", 0.3587, 0.342, 0.8497]], "relaxed_in": "r²SCAN+rVV10", "starting_structure": "a measured one from the Crystallography Open Database"}, "values": {"refractive_index_at_long_wavelengths": 1.78, "electronic_permittivity": 3.17, "refractive_index_at_589_nm": 1.82, "refractive_index_at_589_nm_by_polarisation": {"at 41° from b": 1.65, "at 35° from a": 1.86, "at 45° from c": 1.93}, "birefringence_at_long_wavelengths": 0.256, "birefringence_at_589_nm": 0.285, "abbe_number": 27, "onset_of_direct_absorption_at_1_per_μm_eV": 3.59, "onset_above_band_gap_eV": 0.09, "onset_of_direct_absorption_at_10_per_μm_eV": 4.34, "direct_absorption_at_589_nm_per_μm": 0, "efficiency_of_an_ideal_solar_cell_0.5_μm_thick_by_direct_absorption_percent": 0.9}, "ground_state": {"method": "r²SCAN+rVV10", "program": "dft", "energy_above_hull_meV_per_atom": 161, "magnetic_order": "ferrimagnetic", "kind_of_order_is_decided_in_this_method": false}, "notes_on_the_results": {"notes": ["Every transition is moved up by 2.09 eV, which makes the least direct gap 3.56 eV, as in HSE06. The band gap in HSE06 is 3.50 eV, and without a phonon or the flip of a spin nothing is absorbed between the two.", "The transition across r²SCAN+rVV10's least direct gap, at the zone-boundary point k = (0, 0.5, 0), is weak: its Kane energy 2|p|²/m is 0.02 eV, as a mean over polarisations. That is summed over the 2 transitions within about 0.03 eV of the lowest. The first transition at that point whose mean Kane energy is 1 eV or more lies 2.58 eV higher.", "Some polarisation reaches 1 per μm at 3.56 eV, and at 3.87 eV all of them do, a spread of 0.31 eV. The first polarisation lies at 17° from c and the last at 52° from b, 72° apart.", "Up to 11 eV, the mean ε₂, smoothed, has 5 peaks, of which the lowest in energy and the most prominent are 1.0 at 4.5 eV, 3.0 at 6.4 eV, 2.5 at 7.9 eV and 2.0 at 9.6 eV.", "The shift exceeds the gap that it corrects, so the strength of the absorption near the edge is uncertain. Where that absorption is strong, the index is uncertain too, even at long wavelengths. In a magnet one shift for all transitions is crude, and those within an ion's own shell, which colour many such crystals, are missing.", "The remaining notes are on the crystal's structure and ground state.", "The magnetic order is undecided, since the lowest states are too close to rank with confidence."]}, "run_times": {"this_property": ["HSE06 single point with band energies (43 atoms, 18 k-points, bands at 6 k-points, spin-polarised): 2.2 min on 16 vCPUs (AMD EPYC).", "r²SCAN+rVV10 single point with independent-particle optics, 2 runs (43 atoms, 120 k-points, spin-polarised): 3.7 min (1 k-point for the optics, 66 empty bands) and 19 min (114 empty bands) on 16 vCPUs (AMD EPYC).", "Together these used 6.8 vCPU-hours."]}}